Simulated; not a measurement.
{"reaction": "AsH2(NiPr2) → AsH2(NHiPr) + propene", "what": "Loss of an alkene from NiPr2 in (diisopropylamino)arsine, in the gas", "ligands": {"NiPr2": "diisopropylamido", "NHiPr": "isopropylamido"}, "about": "Each species is calculated as one uncharged molecule in vacuum, in its lowest form found, whatever its form in a real solid, liquid or vapour. Molecules are chosen to fill series, and some have never been made.", "series": ["Loss of an alkene from NiPr2 in MH2(NiPr2), in the gas", "Loss of an alkene from X in AsH2X, in the gas"], "method": {"program": "The DFT code, in Gaussian basis sets, with all electrons and scalar relativity (X2C).", "structures": "Shapes, conformers and spins were searched with the learned potential OrbMol-v2. The lowest few of each spin were then relaxed in PBE0-D3(BJ), which also gave the harmonic vibrations. That used x2c-TZVPPall on C and H, and the energies' basis on other atoms.", "energies": "Single points on those structures, each with a search for lower electronic states, in x2c-TZVPPall (quadruple zeta from K on) with added diffuse functions, and with no counterpoise correction. Open shells are unrestricted, and so is a singlet where that lowers it. Each species has the spin that is lowest in ωB97M-V, which is the main method. ωB97M(2) is a double hybrid.", "CCSD(T)": "On restricted Hartree–Fock orbitals, in x2c-TZVPPall, plus MP2's change on going to x2c-QZVPPall with added diffuse functions. Hf to Hg instead have cc-pwCVTZ-PP and cc-pwCVQZ-PP, with core potentials. The valence is correlated, with any shells just under it, and the rest is frozen. It isn't extrapolated to a complete basis.", "thermal_terms": "An ideal gas at 1 bar, of rigid rotors with PBE0-D3(BJ)'s unscaled harmonic vibrations. The entropy of modes under about 100 cm⁻¹ is damped by Grimme's formula. Only one conformer counts, so entropies and free energies of floppy molecules are rough. All the methods share these terms, and the spin–orbit shift.", "charges_and_bond_orders": "Intrinsic charges and spin populations come from the DFT code's own form of intrinsic atomic orbitals, and bond orders are Wiberg–Mayer indices in similar orbitals.", "spin_orbit_coupling": "Only degenerate radicals' first-order lowering is counted, from their PBE0 orbitals, or for a free atom from the DFT code's built-in PBE atom."}, "check_against_measurements": "This kind of step is unchecked, as the check had no such case. On 16 measured enthalpies of reductive elimination (of H2, CH4, SiH4 or a halogen, mostly from groups 13 and 14), ωB97M-V is off by a mean of 11 kJ/mol (3.7%), and passes the marks that were set beforehand.", "check_of_the_search": "Of 139 random reactions that were searched again, with 2.5 times the effort and other random starts, 0 of 263 species and 2 of 32 saddles came out over 4 kJ/mol lower. The largest fall in a barrier was 41 kJ/mol (13%). The reaction enthalpies moved by a mean of 0.1 kJ/mol (0.04%). That leaves out 1 whose repeat hadn't ended.", "products_less_reactants": {"enthalpy_at_298_K_kJ_per_mol": {"ωB97M-V": 61.7, "PBE0-D3(BJ)": 70.0, "r²SCAN-D4": 60.8, "ωB97M(2)": 64.1, "CCSD(T)": 60.6}, "agreement": "The 5 values agree on its sign. They span 9 kJ/mol, or 15% of ωB97M-V's.", "its_parts_kJ_per_mol": {"ωB97M-V electronic energy": 70.8, "spin–orbit shift": 0.0, "PBE0-D3(BJ) zero-point energy": -11.6, "heating to 298 K": 2.5}, "PBE0-D3(BJ)_entropy_at_298_K_J_per_mol_K": 188, "ωB97M-V_Gibbs_energy_at_1_bar_kJ_per_mol": {"298 K": 6, "500 K": -33, "700 K": -72}, "D3(BJ)_dispersion's_part_of_PBE0's_value_kJ_per_mol": 19.9}, "barrier": {"path": "One step, in the reactant's spin, in which a hydrogen moves from the alkyl group's second carbon to the ligand's donor atom, whose bond to that group breaks. No other mechanism was searched, and one may be faster.", "search": "It's the lowest found in 32 tries with the learned potential OrbMol-v2, refined in PBE0-D3(BJ). Only the potential's own saddle, which lies close by, was followed downhill to both sides.", "check_against_measurements": "This kind of step is unchecked, as the check had no such case. A check on 9 measured activation energies (of β-hydride elimination from alkyls of B, Al and Ga, and of the decay of SiH4, Si2H6 and GeH4) missed its marks, as only 5 gave a saddle in PBE0. With ωB97M-V added for such saddles, 9 of the same cases give one, and ωB97M-V is off by a mean of 10 kJ/mol (6.3%), and most on Si2H6, whose saddle lies under its products. Its changes between like molecules are 83% off, and too few are clear for a verdict.", "from_the_separate_reactants_to_the_saddle_without_tunnelling": {"enthalpy_at_298_K_kJ_per_mol": {"ωB97M-V": 267.7, "PBE0-D3(BJ)": 256.3, "r²SCAN-D4": 245.1, "ωB97M(2)": 267.4, "CCSD(T)": 263.5}, "agreement": "The 5 values agree on its sign. They span 23 kJ/mol, or 8% of ωB97M-V's.", "its_parts_kJ_per_mol": {"ωB97M-V electronic energy": 284.3, "spin–orbit shift": 0.0, "PBE0-D3(BJ) zero-point energy": -16.5, "heating to 298 K": -0.1}, "PBE0-D3(BJ)_entropy_at_298_K_J_per_mol_K": -2, "ωB97M-V_Gibbs_energy_at_1_bar_kJ_per_mol": {"298 K": 268, "500 K": 268, "700 K": 268}, "D3(BJ)_dispersion's_part_of_PBE0's_value_kJ_per_mol": -1.4}, "saddle_in_PBE0-D3(BJ)": {"imaginary_wavenumber_cm⁻¹": 1112, "breaking": [{"bond": "C–H", "length_Å": 1.679, "order": 0.28}, {"bond": "N–C", "length_Å": 1.623, "order": 0.79}], "forming": [{"bond": "N–H", "length_Å": 1.145, "order": 0.57}], "moving_hydrogen's_intrinsic_charge_e": 0.29, "centre's_intrinsic_charge_e": 0.3, "atoms_Å": "As 0.000 0.000 0.000; H 1.319 0.537 -0.523; H 0.250 0.565 1.388; C -0.997 -2.408 1.964; C -0.252 -2.758 0.690; C -1.190 -3.007 -0.476; N 0.781 -1.744 0.343; C 2.136 -2.026 1.190; C 2.802 -2.905 0.206; C 2.862 -0.753 1.541; H -0.315 -2.206 2.790; H -1.633 -1.529 1.824; H -1.645 -3.237 2.255; H 0.326 -3.673 0.851; H -0.627 -3.269 -1.373; H -1.807 -2.134 -0.696; H -1.858 -3.837 -0.238; H 1.772 -2.513 2.096; H 3.770 -2.550 -0.141; H 1.422 -2.232 -0.472; H 2.809 -3.966 0.440; H 3.715 -1.022 2.165; H 2.254 -0.035 2.096; H 3.251 -0.264 0.646"}}, "rates": {"method": "Transition-state theory for this one path, with no tunnelling or recrossing. It's capped where the step or its reverse would outrun the collisions of hard spheres 5 Å across. It's the forward rate alone, in the high-pressure limit, so a small molecule at a reactor's pressure can be far slower, and a surface far faster. The rates aren't checked against measurements, and an error of 10 kJ/mol changes one 8-fold at 300 °C. The methods share their entropies, whose error can be tenfold too, and isn't in the spread.", "200 °C": {"log10_of_the_rate_per_s": {"ωB97M-V": -16.6, "PBE0-D3(BJ)": -15.4, "r²SCAN-D4": -14.1, "ωB97M(2)": -16.6, "CCSD(T)": -16.1}, "spread_across_methods_in_powers_of_ten": 2.5, "in_ωB97M-V": {"set_by": "the saddle", "ΔH_kJ_per_mol": 268, "log10_of_the_prefactor_of_exp(−ΔH/RT)_per_s": 13.0}}, "300 °C": {"log10_of_the_rate_per_s": {"ωB97M-V": -11.4, "PBE0-D3(BJ)": -10.3, "r²SCAN-D4": -9.3, "ωB97M(2)": -11.3, "CCSD(T)": -11.0}, "spread_across_methods_in_powers_of_ten": 2.1, "in_ωB97M-V": {"set_by": "the saddle", "ΔH_kJ_per_mol": 268, "log10_of_the_prefactor_of_exp(−ΔH/RT)_per_s": 13.1}}, "400 °C": {"log10_of_the_rate_per_s": {"ωB97M-V": -7.7, "PBE0-D3(BJ)": -6.8, "r²SCAN-D4": -5.9, "ωB97M(2)": -7.6, "CCSD(T)": -7.3}, "spread_across_methods_in_powers_of_ten": 1.8, "in_ωB97M-V": {"set_by": "the saddle", "ΔH_kJ_per_mol": 268, "log10_of_the_prefactor_of_exp(−ΔH/RT)_per_s": 13.2}}}, "species": [{"species": "AsH2(NiPr2)", "name": "(diisopropylamino)arsine", "formula": "C6H16AsN", "spin": "singlet", "starts_relaxed": {"by the learned potential": 32, "by DFT, until clearly higher": 3}, "in_PBE0-D3(BJ)": {"bonds_to_the_centre": [{"ligand": "H", "count": 1, "distances_Å": {"As–H": 1.522}, "bond_order": 0.96, "relaxed_force_constant_N_per_m": 274, "ligand's_intrinsic_charge_e": -0.04}, {"ligand": "H", "count": 1, "distances_Å": {"As–H": 1.538}, "bond_order": 0.94, "relaxed_force_constant_N_per_m": 248, "ligand's_intrinsic_charge_e": -0.07}, {"ligand": "NiPr2", "count": 1, "distances_Å": {"As–N": 1.841}, "bond_order": 0.94, "relaxed_force_constant_N_per_m": 298, "ligand's_intrinsic_charge_e": -0.25}], "angles_degrees": {"H–As–H": [91], "H–As–N": [95, 100]}, "centre's_charge_e": {"intrinsic": 0.35, "Bader": 1.06}, "dipole_moment_D": 1.03, "highest_filled_level_eV": -6.12, "orbital_gap_eV": 5.83, "zero_point_energy_kJ_per_mol": 553.5, "entropy_at_298_K_J_per_mol_K": 436, "strongest_harmonic_infrared_bands_[cm⁻¹,km/mol]": [[1232, 102], [2079, 167], [2173, 124], [3121, 138], [3137, 59]], "atoms_Å": "As 0.000 0.000 0.000; H 1.153 -0.253 -0.960; H 0.756 1.173 0.648; C -1.257 -0.677 2.862; C -0.601 -1.804 2.067; C -1.650 -2.617 1.324; N 0.451 -1.365 1.150; C 1.835 -1.482 1.601; C 2.155 -0.688 2.863; C 2.244 -2.943 1.752; H -0.519 -0.082 3.400; H -1.812 -0.009 2.197; H -1.968 -1.078 3.587; H -0.116 -2.470 2.785; H -1.187 -3.463 0.815; H -2.149 -2.001 0.571; H -2.414 -2.992 2.008; H 2.440 -1.067 0.790; H 3.224 -0.733 3.083; H 1.624 -1.092 3.729; H 1.878 0.361 2.748; H 3.311 -3.016 1.968; H 2.035 -3.493 0.833; H 1.713 -3.433 2.571"}}, {"species": "AsH2(NHiPr)", "name": "(isopropylamino)arsine", "formula": "C3H10AsN", "spin": "singlet", "starts_relaxed": {"by the learned potential": 32, "by DFT, until clearly higher": 3}, "in_PBE0-D3(BJ)": {"bonds_to_the_centre": [{"ligand": "H", "count": 1, "distances_Å": {"As–H": 1.52}, "bond_order": 0.96, "relaxed_force_constant_N_per_m": 277, "ligand's_intrinsic_charge_e": -0.04}, {"ligand": "H", "count": 1, "distances_Å": {"As–H": 1.536}, "bond_order": 0.94, "relaxed_force_constant_N_per_m": 254, "ligand's_intrinsic_charge_e": -0.07}, {"ligand": "NHiPr", "count": 1, "distances_Å": {"As–N": 1.846}, "bond_order": 0.95, "relaxed_force_constant_N_per_m": 290, "ligand's_intrinsic_charge_e": -0.26}], "angles_degrees": {"H–As–H": [91], "H–As–N": [97, 99]}, "centre's_charge_e": {"intrinsic": 0.37, "Bader": 1.05}, "dipole_moment_D": 1.14, "highest_filled_level_eV": -6.86, "orbital_gap_eV": 6.51, "zero_point_energy_kJ_per_mol": 332.5, "entropy_at_298_K_J_per_mol_K": 360, "strongest_harmonic_infrared_bands_[cm⁻¹,km/mol]": [[568, 52], [1206, 42], [2100, 147], [2185, 108], [3132, 64]], "atoms_Å": "As 0.000 0.000 0.000; H 0.470 -0.274 -1.420; H -1.067 0.978 -0.512; C -1.916 -2.007 -2.049; C -2.262 -1.694 -0.606; C -3.078 -2.815 0.013; N -1.049 -1.508 0.184; H -2.825 -2.150 -2.635; H -1.316 -2.918 -2.102; H -1.348 -1.197 -2.509; H -2.874 -0.776 -0.595; H -4.001 -2.975 -0.546; H -3.350 -2.582 1.046; H -2.506 -3.745 0.011; H -1.239 -1.635 1.169"}}, {"species": "propene", "name": "propene", "formula": "C3H6", "smiles": "C=CC", "spin": "singlet"}], "run_times": ["search over shapes, conformers and spins, with the learned potential OrbMol-v2, 3 runs (9 to 24 atoms): 18 to 187 s each on 4 vCPUs (AMD EPYC).", "PBE0-D3(BJ) relaxations and vibrations, in the DFT code (24 atoms): 327 s on 8 vCPUs (AMD EPYC).", "single points in four functionals, with PBE0's charges and bond orders, in the DFT code, 2 runs (24 atoms): 143 to 166 s each on 8 vCPUs (AMD EPYC).", "PBE0-D3(BJ) relaxations and vibrations, in the DFT code, 2 runs (9 to 15 atoms): 12 to 208 s each on 4 vCPUs (AMD EPYC).", "single points in four functionals, with PBE0's charges and bond orders, in the DFT code, 2 runs (9 to 15 atoms): 27 to 108 s each on 4 vCPUs (AMD EPYC).", "CCSD(T) in a triple-zeta basis, and MP2 in a quadruple-zeta one, in the DFT code, 2 runs (24 atoms): 424 to 628 s each on 32 vCPUs (AMD EPYC, Intel Xeon).", "CCSD(T) in a triple-zeta basis, and MP2 in a quadruple-zeta one, in the DFT code (15 atoms): 75 s on 16 vCPUs (AMD EPYC).", "CCSD(T) in a triple-zeta basis, and MP2 in a quadruple-zeta one, in the DFT code (9 atoms): 7 s on 8 vCPUs (AMD EPYC).", "search for the saddle point, with the learned potential OrbMol-v2 (24 atoms): 485 s on 4 vCPUs (AMD EPYC).", "PBE0-D3(BJ) saddle search and vibrations, in the DFT code (24 atoms): 169 s on 8 vCPUs (AMD EPYC)."]}